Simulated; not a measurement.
{"step": "Ru(acac)2(CO)2* → Ru(acac)2(CO)* + CO*", "covered_by": "CO*, 10 in the cell, or 5.9 a nm²", "abbreviations": {"acac": "acetylacetonate, C5H7O2"}, "face": "Ru(10-15)", "about": "Part of a network of reactions for the thermal atomic layer deposition of Ru on itself. The slab was cut from the crystal at rev-vdW-DF2's lattice (a = 2.711, c = 4.276 Å), and is 7.2 Å thick, with its lowest 50% of atoms held. It has narrow (0001) terraces, between steps of both close-packed sorts. In rev-vdW-DF2's tests of this slab with Cl, CO and an adatom, a finer k-mesh than the energies' moved an energy of adsorption by up to 0.01 eV (0.6%), a wider cell (where the site was the same) by 0.01 eV (0.6%), and more held layers by 0.13 eV (7.0%), where the percentages are of those energies' mean size.", "method": "Plane-wave PAW DFT in our DFT code. rev-vdW-DF2 made the structures and vibrations, from starts that learned potentials proposed, and r²SCAN+rVV10, optB88-vdW and RPBE are single points on those structures. optB88-vdW is close kin to rev-vdW-DF2, so their agreement shows little. RPBE has no dispersion, so it binds large fragments too weakly, to the slab and to each other. A star marks what is adsorbed. Energies are electronic, with no zero-point energy unless they say so. PET-MAD ran with D3 dispersion. The slab is Ru100, with its lowest 50 atoms held, in a cell of 1.69 nm² by 27.5 Å, with a dipole correction. Its k-mesh is 2×2 shifted for structures and 2×2 shifted for energies, which are extrapolated from a Gaussian smearing of 0.2 eV. Each energy had a search for lower electronic states. rev-vdW-DF2's also tested for a magnet, and the other methods have spin only where it found one. In a bond or a structure the slab's atoms are marked (s) and the layer's (l), and z is from the slab's highest atom under the layer alone. Atoms count as bonded within 1.22 times the sum of their covalent radii plus 0.1 Å, and hollows of different stacking aren't told apart. Wavenumbers are with the slab held still, so by the reduced mass the stretch of a bond to one of its atoms is too low, by up to about half where that atom is much the lighter. The layer is held still too, so the stretch of a heavy atom's bond to one of its light atoms can be several times too low. The layer's copies are spectators, and whatever the equation names is added to them. Every structure has that same count, which stay whole on the slab but are arranged anew, and its energy is taken against the layer alone, as its own search arranged it, which needn't be the lowest way. What is added can squeeze the spectators into the rest of a small cell, which can cost more than on a wide face at this coverage. Only a metal atom that is added, bare or in a complex, may bond to spectators, and not if one of its ligands is their like. Any other bond to one counts as another species, and so as another step. Whether such a layer would form, or last at a process's temperature, isn't tested here. Each reactant and product is at its lowest found, in a cell of its own with the whole layer. But Ru(acac)2(CO)2* was sought by landing the free molecule, so a lower form may lie behind a barrier. A path may pass through such a form, and the values still count from the given one.", "the_layer_alone_in_rev-vdW-DF2": {"copies_by_their_bonds": {"C to 2 Ru": 10}}, "search": "The learned potential PET-MAD began 18 scans and 40 guesses with the bonds half made, tried tops in 80 further arrangements of the spectators, and refined the lowest. DFT tried 2 of its lowest paths, and a lower one may exist. Moves between sites, of the spectators too, are taken to be faster than the step.", "known_errors": ["Against 15 barriers of small molecules on Ru, Rh, Ir and NiAl, derived from measurements (three are those of functionals that match molecular beams, one of them RPBE), the mean absolute error was 0.41 eV (46% of the mean size) in rev-vdW-DF2, 0.50 (55%) in r²SCAN+rVV10, 0.35 (39%) in optB88-vdW and 0.16 (18%) in RPBE. On average rev-vdW-DF2 put the 7 from the gas 0.56 eV (77%) too low, the 5 splittings on the surface 0.29 eV (31%) too low and the 3 recombinations 0.28 eV (22%) too high. In rev-vdW-DF2, 29 differences between them of over 0.2 eV (0.87 on average) were 58% off, and 86% had the right sign. So rev-vdW-DF2 missed our pass mark (0.2 eV and 25%, with differences under 50% off and 85% right in sign). RPBE met it. Trends between faces are barely tested. No measured case had a halogen, a precursor or a large ligand, or was on Mo or a silicide.", "In all 26 whole reactions that were checked against tabulated enthalpies (of metal halides, carbonyls and RuO₄), all four methods put the way from the gaseous precursor to the film too far uphill, by a mean 1.6 to 1.9 eV a molecule (47% to 57% of the mean size). Their spread doesn't show this error, and how it's shared among the steps is unknown.", "That check is of clean faces. Among spectators only two values were checked, water's binding among O on Ru and CO's barrier to burning among O on Rh (with 0.44 of a layer, against the measured 0.5), and the mean absolute error was 0.18 eV (20% of the mean size) in rev-vdW-DF2, 0.33 (37%) in r²SCAN+rVV10, 0.18 (21%) in optB88-vdW and 0.27 (30%) in RPBE. These are too few for a pass.", "A lower arrangement may exist. A fragment that is no step's reactant has seldom had such a start.", "Of 161 random states and tops on covered faces, a search twice as long from another seed found one lower by over 0.1 eV for 29 (18%), by 1.12 eV at most, and only a higher one for 25. It found one for 1 of the 2 that had none.", "In 14 random cases with no spin in the narrower cells, VASP's r²SCAN+rVV10 gave the saddles' heights over their two ends within 0.008 eV of this program's on average (1.0% of their mean size), and 0.04 eV at worst."], "outcome": "The top is a saddle that was converged on DFT's forces, with a negative curvature along its mode. DFT relaxations from its two sides gave the structures before and after it. Those could stop at 0.05 eV/Å, so either may be a shelf and no true minimum.", "top_above_the_reactants_eV": {"covered": {"rev-vdW-DF2": 0.04, "r²SCAN+rVV10": 0.01, "optB88-vdW": 0.04, "RPBE": 0.06, "range": "0.05 eV, of values near zero (0.03 eV without RPBE)"}}, "top_above_the_free_molecule_eV": {"covered": {"rev-vdW-DF2": -2.82, "r²SCAN+rVV10": -3.79, "optB88-vdW": -2.8, "RPBE": 2.13, "range": "5.92 eV, 205% of their mean size (0.99 eV without RPBE)", "signs": "differ, but only by RPBE's"}}, "rates": {"about": "By transition-state theory, at kT/h over the highest in free energy of the top and the two sides, with no tunnelling, diffusion or count of equivalent paths. Where two fragments meet, a constant is per site, and is to be multiplied by both coverages. The adsorbate's atoms vibrate harmonically on a rigid slab, with imaginary modes and those under 50 cm⁻¹ raised to that, which understates the entropy of what is loosely bound. They leave out the layer's own vibrations and the entropy of its arrangements. The products apart have no energy here, so no rise to them is counted.", "°C": [200, 300, 400], "forward": {"rev-vdW-DF2_zero_point_change_to_the_top_eV": -0.01, "rev-vdW-DF2_prefactor_over_the_top_at_300_°C_per_s": "4.0e+12", "log10_rate_constant_per_s": {"rev-vdW-DF2": [12.3, 12.4, 12.4], "r²SCAN+rVV10": [12.6, 12.7, 12.7], "optB88-vdW": [12.2, 12.3, 12.4], "RPBE": [12.0, 12.2, 12.2], "range": [0.6, 0.5, 0.5], "range_without_RPBE": [0.4, 0.4, 0.3]}}, "from_the_gas": {"about": "Of an ideal gas that is trapped at every collision, and then either leaves or takes this step, on 15 sites a nm². It assumes a free way to where the path begins, which may be a ready hole in the layer, so the real chance may be orders of magnitude lower.", "collisions_per_site_and_s_at_10_Pa": [4300.0, 3900.0, 3600.0], "log10_chance_per_collision_if_the_way_in_is_free": {"rev-vdW-DF2": [0.0, 0.0, 0.0], "r²SCAN+rVV10": [0.0, 0.0, 0.0], "optB88-vdW": [0.0, 0.0, 0.0], "RPBE": [-32.5, -28.5, -25.6], "range": [32.5, 28.5, 25.6], "range_without_RPBE": [0.0, 0.0, 0.0]}}}, "in_rev-vdW-DF2": {"apart": {"Ru(acac)2(CO)2*": "Ru to 2 Ru; O to 1 Ru (×3); C to 1 Ru (×3)"}, "along_the_path": {"before": {"eV_against_the_top_on_the_structures_mesh": -0.03, "parting_Ru1–C30_Å": 2.24, "bonded": "Ru to 2 Ru; O to 1 Ru (×3); C to 1 Ru (×3)"}, "top": {"eV_against_the_top_on_the_structures_mesh": 0.0, "parting_Ru1–C30_Å": 2.64, "bonded": "Ru to 3 Ru; O to 1 Ru (×3); C to 1 Ru (×3)"}, "after": {"eV_against_the_top_on_the_structures_mesh": -0.2, "parting_Ru1–C30_Å": 3.33, "bonded": "Ru to 3 Ru; O to 1 Ru (×3); C to 1 Ru (×2); C to 3 Ru"}}, "at_the_top": {"bonds_to_the_slab_Å": {"Ru1–Ru(s)": [2.85, 3.08, 3.12], "O7–Ru(s)": [2.14], "C20–Ru(s)": [2.35], "O21–Ru(s)": [2.0], "C22–Ru(s)": [2.27], "C30–Ru(s)": [1.85], "O31–Ru(s)": [2.21]}, "own_bonds_Å": {"C2–C6": 1.49, "Ru1–O7": 2.08, "C6–O7": 1.31, "C6–C8": 1.4, "C8–C10": 1.4, "C10–C11": 1.5, "Ru1–O15": 2.03, "C10–O15": 1.28, "C16–C20": 1.5, "Ru1–O21": 2.09, "C20–O21": 1.36, "C20–C22": 1.43, "C22–C24": 1.45, "C24–C25": 1.5, "Ru1–O29": 2.06, "C24–O29": 1.27, "C30–O31": 1.21, "Ru1–C32": 1.86, "C32–O33": 1.15}, "bader_charge_e": -0.37, "bader_charges_e": {"Ru1": 1.17, "C2": 0.02, "C6": 0.67, "O7": -1.09, "C8": -0.01, "C10": 0.73, "C11": 0.03, "O15": -1.04, "C16": 0.05, "C20": 0.47, "O21": -1.03, "C22": -0.13, "C24": 0.79, "C25": 0.01, "O29": -1.07, "C30": 0.69, "O31": -1.14, "C32": 0.98, "O33": -1.08}, "work_function_eV": {"the_layer_alone": 6.59, "with_it": 4.92}, "wavenumbers_cm-1": "46i 43 58 63 71 81 88 102 111 117 121 123 151 162 164 176 196 203 213 223 237 241 265 267 279 286 302 306 354 380 404 414 422 440 458 475 480 515 535 550 562 589 599 626 637 656 686 799 808 864 902 921 936 985 989 993 996 1003 1010 1013 1020 1129 1192 1203 1260 1266 1331 1340 1344 1351 1366 1388 1402 1407 1411 1412 1418 1419 1428 1438 1472 1502 1528 1640 1997 2888 2934 2945 2958 2986 3001 3012 3014 3034 3055 3064 3064 3073 3112", "to_the_nearest_spectators_Å": ["H5–O(l) 2.59", "H18–O(l) 2.64", "H28–O(l) 2.70"], "structure_Å": "Ru1 0.00 0.00 2.09; C2 -4.27 0.88 2.55; H3 -4.99 0.11 2.86; H4 -4.40 1.09 1.48; H5 -4.49 1.80 3.11; C6 -2.88 0.43 2.84; O7 -1.96 0.67 1.94; C8 -2.62 -0.17 4.07; H9 -3.49 -0.27 4.72; C10 -1.42 -0.72 4.56; C11 -1.40 -1.37 5.92; H12 -1.10 -2.42 5.81; H13 -0.64 -0.88 6.55; H14 -2.38 -1.33 6.41; O15 -0.29 -0.74 3.96; C16 -1.45 -4.01 2.36; H17 -1.05 -4.98 2.65; H18 -2.23 -4.16 1.60; H19 -1.94 -3.53 3.22; C20 -0.38 -3.08 1.86; O21 -0.89 -1.83 1.63; C22 1.01 -3.26 2.11; H23 1.29 -4.24 2.53; C24 2.00 -2.23 2.33; C25 3.41 -2.65 2.65; H26 4.02 -2.58 1.73; H27 3.85 -1.96 3.38; H28 3.46 -3.68 3.01; O29 1.81 -0.97 2.29; C30 1.82 1.21 0.62; O31 2.70 1.59 1.36; C32 0.51 1.60 2.91; O33 0.74 2.52 3.57; Ru(s) 0.71 0.78 -0.80; Ru(s) -1.89 1.01 -0.17; Ru(s) -0.54 -1.45 -0.30; Ru(s) 0.74 -3.77 -0.08; Ru(s) 4.08 2.58 -0.04; O(l) -4.15 4.30 2.53; O(l) -4.58 -4.99 2.45; O(l) 4.95 -5.72 2.05"}}, "notes": ["On the clean face's lowest proposed path DFT found no saddle, as it only falls towards the products, so there is no top to compare.", "Ru(acac)2(CO)2* is bound differently on the clean face (Ru to 2 Ru; C to 1 Ru (×3); O to 1 Ru (×3); C to 3 Ru), so the two faces' values are of unlike states.", "In RPBE the reactant lies above the free molecule at this structure, so barriers and rates from that state mean little there."], "doubts": ["The barrier to getting through the layer from the gas has no estimate here, and may be what limits this step.", "Some of these results are doubtful; see the notes after them."], "notes_on_the_results": {"doubts": ["In rev-vdW-DF2 1 of 5 starts of Ru(acac)2(CO)2* on the clean face didn't stay as they were. The lowest of those became Ru(acac)2(CO)* + CO*, 0.40 eV below the given state, which may be short-lived."]}, "run_times": ["a search for a fragment's layers with the learned potential PET-MAD (170 atoms): 7,143 s on 16 vCPUs (AMD EPYC).", "anneals by molecular dynamics, and relaxations with a learned potential, and not DFT (120 atoms): 60 s on one shared H100.", "relaxations with a learned potential, and not DFT (120 atoms): 2 s on one shared H100.", "rev-vdW-DF2 relaxation of a slab in our DFT code, 4 runs (120 atoms): 551 to 918 s each on 16 vCPUs (AMD EPYC, Intel Xeon).", "rev-vdW-DF2 single point on a slab in our DFT code, with a search for lower electronic states, 4 runs (120 to 153 atoms): 62 to 1,564 s each on 16 vCPUs (AMD EPYC, Intel Xeon).", "a search for a fragment's poses with the learned potential PET-MAD (133 atoms): 3,093 s on 16 vCPUs (AMD EPYC).", "a search for a step's saddles with the learned potential PET-MAD, 2 runs (133 to 153 atoms): 4,182 to 5,880 s each on 16 vCPUs (Intel Xeon).", "a search for a fragment's poses among spectators with the learned potential PET-MAD (153 atoms): 3,988 s on 16 vCPUs (Intel Xeon).", "rev-vdW-DF2 search for a saddle and its ends in our DFT code, with the learned potential PET-MAD choosing the steps (153 atoms): 2,679 s on 16 vCPUs (Intel Xeon).", "r²SCAN+rVV10 single point on a slab in our DFT code, with a search for lower electronic states, 2 runs (120 to 153 atoms): 495 to 522 s each on 16 vCPUs (AMD EPYC, Intel Xeon).", "optB88-vdW single point on a slab in our DFT code, with a search for lower electronic states, 2 runs (120 to 153 atoms): 119 to 140 s each on 16 vCPUs (AMD EPYC, Intel Xeon).", "RPBE single point on a slab in our DFT code, with a search for lower electronic states, 2 runs (120 to 153 atoms): 72 to 182 s each on 16 vCPUs (Intel Xeon).", "rev-vdW-DF2 force constants of an adsorbate by finite differences in our DFT code, 6 runs (153 atoms): 1,367 to 5,460 s each on 16 vCPUs (AMD EPYC, Intel Xeon)."]}